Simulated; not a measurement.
{"formula": "Nb2Mo2C3", "space_group": "C2/m", "property": "electric field gradients and quadrupole couplings", "method": {"name": "r²SCAN", "program": "dft", "known_error": "In our tests on 74 crystals, 83 quadrupole couplings of various elements lay typically 10% from the measured ones, and within 25% four times in five, though small ones can be far off."}, "notes": ["The gradients are for atoms at rest. Vzz is the tensor's principal value of largest size. A coupling is the size of eQVzz/h, for the isotope's tabulated quadrupole moment Q (Stone, IAEA, INDC(NDS)-0833, 2021). A site's number counts its element's sites in the structure's order."], "caution": "Some of these results are doubtful; see the notes after them.", "values": {"sites": {"Nb": {"Vzz_1e21_V_per_m2": 5.51, "asymmetry": 0.37, "Vzz_axis": "towards a neighbouring C", "isotope": "93Nb", "quadrupole_coupling_size_MHz": 42.6, "highest_NQR_line_MHz": 7.02}, "Mo": {"Vzz_1e21_V_per_m2": -7.09, "asymmetry": 0.03, "isotope": "95Mo", "quadrupole_coupling_size_MHz": 3.77, "highest_NQR_line_MHz": 1.13}, "C1": {"Vzz_1e21_V_per_m2": -0.37, "asymmetry": 0.58}, "C2": {"Vzz_1e21_V_per_m2": -0.31, "asymmetry": 0.26}}}, "structure": {"cell": {"a": 10.404, "b": 3.116, "c": 5.381, "beta": 103.52}, "sites": [["Nb", "4i", 0.3779, 0, 0.132], ["Mo", "4i", 0.1418, 0, 0.3564], ["C", "2a", 0, 0, 0], ["C", "4i", 0.2484, 0, 0.753]], "relaxed_in": "r²SCAN", "starting_structure": "a calculated one from the Open Quantum Materials Database"}, "ground_state": {"method": "r²SCAN", "program": "dft", "energy_above_hull_meV_per_atom": 40, "magnetic_order": "none"}, "notes_on_the_results": {"notes": ["By Löwdin's projections, Nb's d orbitals hold 4.01 electrons, and dxy + dx²−y² − (dxz + dyz)/2 − dz² is −0.08, with z along the axis of Vzz. These counts move charge from anions to cations, so they compare only between sites with like neighbours, and to about 0.03 electron. A positive imbalance makes Vzz more positive, but uneven p orbitals, which aren't counted, often outweigh it.", "At Mo, C1 and C2, a coarser mesh of k-points may change the gradient by up to a quarter, or by 0.04 × 10²¹ V/m² where it is small."]}, "run_times": {"this_property": ["r²SCAN single point with electric field gradients, 2 runs (7 atoms): 12 s (2,304 k-points) and 19 s (5,120 k-points) on 16 vCPUs (AMD EPYC).", "r²SCAN single point (7 atoms, 1,024 k-points): 16 s on 4 vCPUs (AMD EPYC).", "Together these used 9.3 vCPU-minutes."]}}